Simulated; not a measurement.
{"formula": "Ni6GaB2", "space_group": "Immm", "property": "Bader charges", "method": {"name": "r²SCAN, with Bader's analysis of the density", "program": "our DFT code", "known_error": "In our tests on over 100 crystals, our DFT code's and VASP's mean charges of an element differed by 0.01 e in the median, and by about 0.3 e at most, in perchlorates, where our DFT code's match a calculation with all the electrons."}, "notes": ["Sites are numbered by element in the order of the structure's list, and are given only where an element's atoms differ by 0.05 e or more.", "A Bader charge is not an oxidation state: in a salt it's usually smaller, and in an alloy it also counts how the atoms share the space.", "Our own script averages the atoms' charges, and gives any maximum of the density on a bond between two like atoms of a non-metal or metalloid to those atoms.", "Electrons between the atoms, as in an electride, count as an atom's unless the density has a maximum there."], "structure": {"cell": {"a": 6.666, "b": 6.89, "c": 7.533}, "sites": [["Ni", "8l", 0, 0.2109, 0.2409], ["Ni", "8m", 0.3064, 0, 0.3238], ["Ni", "8n", 0.2953, 0.1898, 0], ["Ga", "2a", 0, 0, 0], ["Ga", "2c", 0.5, 0.5, 0], ["B", "4g", 0, 0.3528, 0], ["B", "4j", 0.5, 0, 0.1203]], "relaxed_in": "r²SCAN", "starting_structure": "a calculated one from the Alexandria database"}, "values": {"mean_charges_e": {"Ni": 0.02, "Ga": 0.39, "B": -0.24}, "charges_of_unlike_sites_e": {"Ni1": -0.05, "Ni2": 0.05, "Ni3": 0.06, "Ga1": 0.47, "Ga2": 0.3}, "mean_basin_volumes_Å3": {"Ni": 10.3, "Ga": 10.7, "B": 6.9}}, "ground_state": {"method": "r²SCAN", "program": "our DFT code", "energy_above_hull_meV_per_atom": 51, "magnetic_order": "none"}, "run_times": {"this_property": ["Our DFT code, r²SCAN single point with Bader charges (18 atoms, 8×8×8 k-mesh): 23 s on 16 vCPUs (AMD EPYC)."]}}